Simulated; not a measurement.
{"formula": "Ca3Au4Sn4", "space_group": "Immm", "property": "orbital make-up of the electronic states", "method": {"name": "r²SCAN, with Löwdin's projections of the states", "program": "our DFT code", "known_error": "In our tests on 61 crystals, our DFT code and VASP agreed within 0.05 eV on a centre and 1 point on a share nine times in ten, but another choice of orbitals often changes a share by 10 to 60% of itself, and typically moves a centre by 0.1 eV, or by 0.3 for an early metal's d and 0.7 for a metal's p."}, "notes": ["Our DFT code projects the states on free atoms' orbitals, made orthogonal by Löwdin's method, and our own script averages over energy, so counts and shares are approximate.", "A shell's centre is the mean energy of the middle 80% of its filled states, over all its element's atoms, and its marks are the means around their 10% and 90% points. Its count includes its share of the bonds, so a formally empty shell has one too.", "Energies are from the Fermi level, and states are counted down to −12 eV, or −17 for Sn 5s and Sn 5p. A shell may have gaps between its marks, so its centre is a mean and needn't be a level. Weight in a distant band can pull a mark far out, and the centre too.", "Densities of states are of both spins, and are converged to about 5%, except beside narrow peaks and in dips. Those at the Fermi level are averaged over about 0.1 eV, so beside a steep edge they take in its tail.", "The rest of the states lies in shells that aren't named, such as most elements' outer s, or in no orbital, as between the atoms. Most metals' empty p shells aren't projected on, so their neighbours' counts and shares take in part of that weight.", "The empty d shell of Ca is projected on for the shares, and not for the counts.", "The d shell of Ca is wide enough to take in part of the neighbours' states, so its weight at the Fermi level can be too high.", "These states are calculated without spin–orbit coupling, which would split Au 5d and Sn 5p."], "structure": {"cell": {"a": 4.358, "b": 7.746, "c": 15.641}, "sites": [["Ca", "2a", 0, 0, 0], ["Ca", "4j", 0.5, 0, 0.3798], ["Au", "4h", 0, 0.1825, 0.5], ["Au", "4i", 0, 0, 0.2228], ["Sn", "8l", 0, 0.3014, 0.336]], "relaxed_in": "r²SCAN", "starting_structure": "a calculated one from the Alexandria database"}, "values": {"filled_shells": {"Au 5d": {"electrons_per_atom": 9.7, "centre_eV": -5.18, "lower_mark_eV": -6.1, "upper_mark_eV": -3.9}, "Sn 5s": {"electrons_per_atom": 1.6, "centre_eV": -7.52, "lower_mark_eV": -10.1, "upper_mark_eV": -2.2}, "Sn 5p": {"electrons_per_atom": 3.1, "centre_eV": -3.3, "lower_mark_eV": -6.9, "upper_mark_eV": -0.6}}, "states_at_the_fermi_level_per_eV_per_atom": 0.37, "mean_states_per_eV_per_atom_in_ranges_from_the_fermi_level": {"−1.5 to 0 eV": 0.36, "−0.3 to 0 eV": 0.38, "0 to 0.3 eV": 0.37, "0 to 1.5 eV": 0.45}, "shares_at_the_fermi_level_percent": {"Sn 5p": 39, "Ca 3d": 27, "Au 5d": 7, "Sn 5s": 6, "the rest": 22}, "states_at_the_fermi_level_per_eV_per_atom_of_its_element": {"Ca 3d": 0.37, "Au 5d": 0.07, "Sn 5s": 0.058, "Sn 5p": 0.4}}, "ground_state": {"method": "r²SCAN", "program": "our DFT code", "energy_above_hull_meV_per_atom": 82, "magnetic_order": "none"}, "notes_on_the_results": {"notes": ["Within 1.5 eV of the Fermi level the density of states, per eV and atom and averaged over about 0.1 eV, is highest (0.62) at +1.10 eV. Within 1.5 eV of the Fermi level it is lowest (0.30) at −0.90 eV."]}, "run_times": {"this_property": ["Our DFT code, r²SCAN single point with density of states, 2 runs (11 atoms, 9×9×9 k-mesh, 16×16×16 k-mesh for the density of states): 1.8 min each on 16 vCPUs.", "Of these, the runs added for the analysis of the shells (methods run: r²SCAN) used 29 vCPU-minutes.", "Of these, the runs added for the analysis of the Fermi level (methods run: r²SCAN) used 28 vCPU-minutes.", "A calculation may also rest on runs that weren't added for it."]}}